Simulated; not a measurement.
{"formula": "Na2NpO2Cl4", "space_group": "C2/m", "property": "band gap", "method": {"name": "HSE06, without phonons or spin–orbit coupling", "program": "dft", "known_error": "We have no test on such magnets, and in our tests on four magnetic dioxides of actinides HSE06 missed the measured gap by 0.3 eV on average."}, "notes": ["The least direct gap is taken within one spin.", "Spin–orbit coupling, which is left out, splits a partly filled f shell, and may change this gap markedly.", "Coordinates of k are in the reciprocal axes of the conventional cell.", "The remaining notes are on the crystal's structure and ground state.", "A partly filled 5f shell has several states in r²SCAN, and a calculation can end in one that is up to 0.1 eV per atom above the lowest, with another gap and another ranking of the magnetic orders.", "The ground state's moments on neptunium are the spins alone, without the orbital moments that spin–orbit coupling brings. The real moments on neptunium, and their order, may be quite different, or they may vanish.", "r²SCAN puts the filled 5f levels of neptunium too high and the empty ones too low, so the real gap may be much wider than r²SCAN's, as it was by 1.5 to 2 eV in our tests of three dioxides.", "r²SCAN can choose the wrong magnetic order, or give one to a crystal that really has none."], "caution": "The crystal's structure or ground state is in some doubt; see the notes after the results.", "structure": {"cell": {"a": 11.926, "b": 7.256, "c": 4.81, "beta": 93.69}, "sites": [["Na", "4i", 0.317, 0, 0.2633], ["Np", "2a", 0, 0, 0], ["O", "4i", 0.0901, 0, 0.7288], ["Cl", "8j", 0.1324, 0.2667, 0.2254]], "relaxed_in": "r²SCAN", "starting_structure": "a calculated one from the Alexandria database"}, "values": {"band_gap_eV": 3.4, "gap_type": "indirect, but nearly direct", "valence_top_at": "zone-boundary point k = (0, 0, 0.5)", "conduction_bottom_at": "zone-boundary point k = (0.5, 0.5, 0)", "least_direct_gap_eV": 3.42, "least_direct_gap_at": "zone-boundary point k = (0, 0, 0.5)", "band_gap_with_spin_orbit_eV": null, "sizes_of_the_largest_moments_within_atomic_spheres_μB": {"Np": 0.79}}, "ground_state": {"method": "r²SCAN", "program": "dft", "energy_above_hull_meV_per_atom": 35, "band_gap_eV": 1.21, "band_gap_with_spin_orbit_eV": 0.85, "magnetic_order": "ferromagnetic", "kind_of_order_is_decided_in_this_method": false}, "notes_on_the_results": {"notes": ["Both edges belong to the majority spin.", "HSE06 with spin–orbit coupling isn't set up here for magnets. The change that the coupling makes in r²SCAN would leave a gap of 3.04 eV, but what it does to this partly filled shell there needn't hold in HSE06.", "The remaining notes are on the crystal's structure and ground state.", "The magnetic order is undecided, since the lowest states are too close to rank with confidence.", "The gap depends on the order: in r²SCAN and on the same k-points, another state, with opposed spins and no net moment, has a gap that is 0.08 eV wider."]}, "run_times": {"this_property": ["HSE06 single point with band energies, 2 runs (9 atoms, 36 k-points, bands at 4 k-points, spin-polarised): 1.8 to 2.2 min each on 16 vCPUs (Intel Xeon).", "PBEsol+U single point, 2 runs (9 atoms, 12 k-points, spin-polarised): 7 to 9 s each on 4 vCPUs (Intel Xeon).", "PBEsol+U search for the lowest filling of the orbitals (9 atoms, 12 k-points, spin-polarised, light settings): 35 s on 4 vCPUs (Intel Xeon).", "Together these used 68 vCPU-minutes."]}}